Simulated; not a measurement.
{"formula": "Ca8Ir2Sn", "space_group": "C2", "property": "electric field gradients and quadrupole couplings", "method": {"name": "r²SCAN", "program": "dft", "known_error": "These runs use's own PAW data, which differ from the ground state's."}, "notes": ["The gradients are for atoms at rest. Vzz is the tensor's principal value of largest size. A coupling is the size of eQVzz/h, for the isotope's tabulated quadrupole moment Q (Stone, IAEA, INDC(NDS)-0833, 2021). A site's number counts its element's sites in the structure's order.", "Spin–orbit coupling is left out, which can move the gradients at and beside Ir and Sn. In our tests it moved some heavy elements' by next to nothing, and Bi's in Bi₂Se₃ by over half."], "caution": "Some of these results are doubtful; see the notes after them.", "values": {"sites": {"Ca1": {"Vzz_1e21_V_per_m2": -1.42, "asymmetry": 0.58, "isotope": "43Ca", "quadrupole_coupling_size_MHz": 1.4, "highest_NQR_line_MHz": 0.29}, "Ca2": {"Vzz_1e21_V_per_m2": 3.11, "asymmetry": 0.65, "isotope": "43Ca", "quadrupole_coupling_size_MHz": 3.07, "highest_NQR_line_MHz": 0.628}, "Ca3": {"Vzz_1e21_V_per_m2": 2.38, "asymmetry": 0.63, "isotope": "43Ca", "quadrupole_coupling_size_MHz": 2.35, "highest_NQR_line_MHz": 0.482}, "Ca4": {"Vzz_1e21_V_per_m2": -3.8, "asymmetry": 0.51, "isotope": "43Ca", "quadrupole_coupling_size_MHz": 3.75, "highest_NQR_line_MHz": 0.782}, "Ir1": {"Vzz_1e21_V_per_m2": 12.6, "asymmetry": 0.31, "Vzz_axis": "at 35° to its shortest bond (to Ca)", "isotope": "191Ir", "quadrupole_coupling_size_MHz": 249, "highest_NQR_line_MHz": 126}, "Ir2": {"Vzz_1e21_V_per_m2": -6.58, "asymmetry": 0.12, "Vzz_axis": "at 53° to its shortest bond (to Ca)", "isotope": "191Ir", "quadrupole_coupling_size_MHz": 130, "highest_NQR_line_MHz": 65.1}, "Sn": {"Vzz_1e21_V_per_m2": 9.59, "asymmetry": 0.72}}}, "structure": {"cell": {"a": 9.221, "b": 13.581, "c": 6.721, "beta": 124.71}, "sites": [["Ca", "4c", 0.1057, 0, 0.3084], ["Ca", "4c", 0.1534, 0.3689, 0.8996], ["Ca", "4c", 0.2045, 0.642, 0.0151], ["Ca", "4c", 0.2104, 0.7482, 0.5155], ["Ir", "2a", 0, 0.1948, 0], ["Ir", "2a", 0, 0.8169, 0], ["Sn", "2b", 0, 0.5438, 0.5]], "relaxed_in": "r²SCAN", "starting_structure": "a calculated one from the Alexandria database"}, "ground_state": {"method": "r²SCAN", "program": "dft", "energy_above_hull_meV_per_atom": 89, "magnetic_order": "none"}, "notes_on_the_results": {"notes": ["By Löwdin's projections in the DFT code, Ir1's d orbitals hold 8.43 electrons, and dxy + dx²−y² − (dxz + dyz)/2 − dz² is −0.01, with z along the axis of Vzz; Ir2's d orbitals hold 8.43 electrons, and dxy + dx²−y² − (dxz + dyz)/2 − dz² is −0.01, with z along the axis of Vzz. These counts move charge from anions to cations, so they compare only between sites with like neighbours, and to about 0.03 electron. A positive imbalance makes Vzz more positive, but uneven p orbitals, which aren't counted, often outweigh it.", "The gradient at Ir1 and Ir2 is less sure than the known error says.", "At Ca1, Ca2, Ca3, Ca4 and Sn, a coarser mesh of k-points may change the gradient by up to a quarter, or by 0.04 × 10²¹ V/m² where it is small."]}, "run_times": {"this_property": ["r²SCAN single point with electric field gradients (11 atoms, 588 k-points): 5.3 min on 4 vCPUs (Intel Xeon).", "r²SCAN single point with electric field gradients on a coarser k-mesh as a check (11 atoms, 288 k-points): 80 s on 4 vCPUs (Intel Xeon).", "r²SCAN single point (11 atoms, 288 k-points): 23 s on 16 vCPUs (AMD EPYC).", "Together these used 33 vCPU-minutes."]}}